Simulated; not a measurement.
{"material": "amorphous SiO₂/largely crystalline HfO₂ with an oxide layer of 75% Ba and 25% W", "family": "dipole layers between amorphous silica and largely crystalline hafnia", "design": {"dopant": "W", "codopant": "Ba", "share": 75}, "added_cations_1e14_per_cm2": {"Ba": 5.44, "W": 1.81}, "method": "Learned potentials made this structure. NEP89 quenched the two films, and PET-MAD relaxed them, and then, with every mass set to 25 u, melted the middle of the stack at 5000 K, held it at 3200 K for 4.5 ps, cooled it to 1400 K in 9 ps and then to 100 K, and relaxed it. r²SCAN at 500 eV (PAW, Γ point, dipole correction) then relaxed it for up to 12 steps, towards 0.12 eV/Å. Atoms tagged 0 stayed where the potentials put them, and those tagged 2 moved as one body. The undoped stacks' and crystalline oxides' values were calculated beforehand in the DFT code, with the same PAW files. A threshold shift is the vacuum step of a blank, which is the same stack with a layer of HfO₂, less this stack's.", "check_against_measurements": "This method missed its check: for six elements, differences between mean shifts were 0.32 V off, where 0.25 was allowed and predicting no change gives 0.44. That supports a large change's direction, and not its size. The other quantities are unchecked. No measured shift was compared for Ba. No measured shift was compared for W.", "limits": "There is no silicon channel, gate metal or fixed charge, and the layer was put at the interface by hand. The potentials have no explicit long-range electrostatics. PET-MAD's energies favour large dipoles more than r²SCAN's do, so it probably exaggerates differences between layers. The slab's free faces can set its gap. The melt's height is fixed by an assumed volume for each oxide, which the added thickness mostly repeats.", "note": "This is one small glass. Its step scatters from glass to glass by 0.6 to 1.2 V, depending on the layer, so only the mean of many is a prediction. A state's shares are as the DFT code divides it among the atoms, and another division would give other shares.", "zero_of_the_shifts": "The blank only adds HfO₂ to HfO₂, which should shift nothing, yet its vacuum step lies 0.26 ± 0.05 V from that of the stack with no layer, for an unknown cause. So the zero of these shifts is unsure by about that much, and those from the blank were mostly more negative than the measured ones.", "threshold_shift_of_all_cells_V": {"mean": -1.109, "standard_error": 0.077, "cells": 126, "mean_from_the_stack_with_no_layer": -0.844}, "r2SCAN": {"vacuum_step_hafnia_less_silica_eV": -1.154, "slab_gap_eV": 3.744, "highest_filled_state_shares": {"O": 0.94, "Si": 0.0, "Hf": 0.03, "W": 0.0, "Ba": 0.03}, "lowest_empty_state_shares": {"O": 0.42, "Si": 0.0, "Hf": 0.13, "W": 0.43, "Ba": 0.02}, "threshold_shift_V": 0.178, "largest_force_left_eV_per_angstrom": 0.403, "dopants": {"Ba": {"effective_coordination_number": 5.58, "oxygen_bond_angstrom": 2.701, "share_of_its_oxygens_on_Si": 0.3, "share_of_its_oxygens_on_Hf": 0.48}, "W": {"effective_coordination_number": 4.08, "oxygen_bond_angstrom": 1.8, "share_of_its_oxygens_on_Si": 0.0, "share_of_its_oxygens_on_Hf": 0.44}}, "Si_O_Si_bridges": 46, "oxygens_on_one_Si": 4, "O_O_bonds": 0}, "structure_from_the_learned_potentials": {"cell_angstrom": [10.5, 10.5, 30.0], "elements": "O O O O O O Si O Si Si Si O O O O O Si Si Si O O O O O O Si Si Si O O O Si O O O O Si O O O O Si O O O O Si Si O O Si Si O O Si O O O O O Si Si Si Si O O O Si O O O Si O O Hf O O Hf O Hf O O O Hf O Hf O O O O Hf O Hf Hf Hf Hf O O O O O O Hf O O O Hf O Hf O O O O Hf O O Hf Hf O O O Hf O O Hf O Hf O O O Hf Hf O O O Hf Hf O O O O Hf O O W O O O O O Ba W Ba O O O O Ba Ba O Ba O Ba O", "tags": "10111001101101000101001001100010000101111001000010001111001111100101010121112212222122111221211121121122211112112222121221122112211122122111222111111111111111111111", "positions_angstrom": [[7.765, 2.671, 9.644], [5.072, 6.774, 6.435], [3.464, 6.611, 10.59], [7.833, 4.461, 11.57], [1.422, 8.16, 11.789], [7.881, 7.636, 6.098], [1.552, 8.604, 6.441], [7.182, 10.18, 12.453], [4.221, 5.462, 9.717], [4.148, 9.952, 6.273], [8.418, 0.232, 11.617], [6.01, 8.308, 10.961], [2.979, 3.093, 6.343], [3.627, 1.981, 12.319], [3.766, 5.393, 8.165], [9.77, 1.144, 8.53], [4.413, 2.364, 6.574], [5.966, 9.074, 12.43], [8.202, 1.289, 8.934], [4.019, 3.944, 10.311], [1.189, 4.68, 7.924], [5.832, 3.13, 6.266], [1.932, 0.107, 12.12], [2.469, 7.542, 7.305], [9.342, 5.638, 5.377], [1.941, 6.761, 11.159], [3.489, 0.43, 11.804], [9.357, 4.074, 5.824], [6.7, 7.83, 8.29], [0.802, 9.751, 7.304], [1.098, 6.598, 9.805], [0.252, 5.694, 8.786], [4.373, 0.968, 5.726], [9.897, 6.681, 7.785], [2.63, 5.498, 5.842], [8.088, 6.86, 10.343], [3.447, 0.871, 8.727], [5.998, 2.682, 11.626], [0.743, 9.832, 9.858], [5.768, 5.903, 9.826], [9.555, 6.112, 12.398], [7.42, 2.819, 6.546], [1.883, 1.278, 8.544], [4.305, 4.362, 12.798], [0.444, 3.66, 5.736], [4.423, 2.023, 8.162], [1.805, 4.212, 6.468], [0.62, 0.262, 8.544], [8.51, 1.838, 11.953], [3.784, 10.035, 7.866], [9.432, 7.019, 6.245], [6.34, 7.835, 6.712], [4.55, 9.95, 12.506], [9.764, 4.928, 9.838], [6.626, 7.294, 9.838], [1.921, 5.65, 12.362], [8.34, 2.939, 5.138], [7.462, 1.465, 7.479], [3.989, 6.606, 13.858], [3.809, 0.502, 10.237], [4.484, 3.221, 11.69], [8.906, 5.634, 11.049], [3.14, 5.339, 13.457], [3.541, 6.37, 6.89], [8.438, 3.956, 7.222], [7.982, 0.097, 10.019], [2.795, 9.296, 5.568], [7.544, 2.926, 11.211], [5.598, 9.187, 6.148], [9.822, 9.991, 11.98], [0.24, 7.899, 5.701], [0.818, 9.623, 11.45], [7.786, 3.165, 22.844], [1.244, 1.413, 20.504], [2.29, 6.615, 20.707], [3.584, 6.546, 19.057], [7.785, 10.166, 22.844], [3.947, 1.411, 23.341], [1.391, 7.838, 15.209], [1.282, 6.66, 24.436], [7.83, 1.413, 24.801], [10.314, 6.662, 23.042], [10.313, 3.162, 23.044], [5.041, 5.045, 19.559], [2.577, 4.911, 24.812], [1.282, 3.16, 24.437], [0.981, 8.728, 20.695], [1.338, 3.467, 18.827], [8.914, 1.427, 21.264], [7.829, 4.912, 24.799], [6.537, 3.16, 24.431], [3.57, 8.357, 21.156], [9.199, 4.911, 23.329], [2.363, 3.134, 20.598], [6.719, 3.006, 16.724], [7.763, 10.369, 20.653], [0.136, 1.41, 24.857], [8.994, 3.308, 19.148], [8.857, 9.968, 19.07], [5.39, 1.41, 24.862], [5.952, 9.877, 19.938], [4.056, 3.196, 19.362], [1.283, 10.16, 24.437], [0.135, 4.912, 24.858], [2.536, 6.664, 22.855], [6.638, 1.716, 20.145], [10.433, 4.763, 19.284], [6.507, 4.724, 20.917], [4.858, 1.258, 19.308], [10.312, 10.16, 23.046], [9.883, 5.152, 17.388], [3.758, 1.384, 21.214], [5.06, 10.16, 23.049], [6.536, 6.659, 24.43], [2.577, 1.414, 24.813], [5.389, 8.409, 24.862], [4.674, 8.481, 19.257], [9.2, 1.411, 23.329], [9.056, 5.0, 21.134], [2.534, 3.165, 22.854], [7.787, 6.664, 22.844], [7.643, 6.492, 20.779], [3.413, 10.248, 19.159], [2.577, 8.413, 24.811], [3.949, 8.41, 23.339], [8.676, 8.358, 21.109], [10.051, 8.306, 19.384], [5.389, 4.91, 24.862], [7.829, 8.412, 24.799], [8.023, 1.597, 16.56], [2.279, 10.293, 20.815], [7.877, 3.168, 20.718], [0.135, 8.409, 24.859], [5.06, 3.16, 23.049], [8.582, 6.75, 18.946], [6.536, 10.159, 24.431], [9.2, 8.41, 23.329], [8.989, 7.358, 16.118], [4.904, 8.789, 17.393], [5.974, 6.99, 19.86], [5.061, 6.66, 23.047], [3.947, 4.91, 23.341], [2.534, 10.166, 22.855], [3.734, 5.033, 21.203], [8.178, 6.082, 17.027], [1.253, 4.838, 20.973], [0.788, 6.666, 19.273], [2.433, 4.581, 14.691], [5.653, 3.393, 15.172], [6.52, 6.726, 16.775], [0.041, 5.597, 14.584], [0.737, 9.327, 15.937], [3.716, 6.915, 16.281], [6.219, 8.247, 13.753], [5.279, 1.654, 17.419], [7.986, 4.72, 15.8], [6.43, 4.441, 18.198], [10.196, 1.492, 17.893], [3.505, 2.278, 15.311], [1.873, 0.176, 15.821], [6.487, 5.683, 13.789], [0.517, 9.104, 17.737], [7.078, 9.61, 16.016], [9.744, 9.901, 15.242]]}, "structure_after_r2SCAN": {"cell_angstrom": [10.5, 10.5, 30.0], "elements": "O O O O O O Si O Si Si Si O O O O O Si Si Si O O O O O O Si Si Si O O O Si O O O O Si O O O O Si O O O O Si Si O O Si Si O O Si O O O O O Si Si Si Si O O O Si O O O Si O O Hf O O Hf O Hf O O O Hf O Hf O O O O Hf O Hf Hf Hf Hf O O O O O O Hf O O O Hf O Hf O O O O Hf O O Hf Hf O O O Hf O O Hf O Hf O O O Hf Hf O O O Hf Hf O O O O Hf O O W O O O O O Ba W Ba O O O O Ba Ba O Ba O Ba O", "tags": "10111001101101000101001001100010000101111001000010001111001111100101010121112212222122111221211121121122211112112222121221122112211122122111222111111111111111111111", "positions_angstrom": [[7.692, 2.65, 9.647], [5.072, 6.774, 6.435], [3.454, 6.712, 10.503], [7.923, 4.48, 11.533], [1.405, 8.192, 11.784], [7.881, 7.636, 6.098], [1.552, 8.604, 6.441], [7.116, 10.273, 12.4], [4.218, 5.513, 9.72], [4.148, 9.952, 6.273], [8.403, 0.254, 11.605], [6.04, 8.315, 10.995], [2.979, 3.093, 6.343], [3.629, 2.021, 12.304], [3.766, 5.393, 8.165], [9.77, 1.144, 8.53], [4.413, 2.364, 6.574], [5.928, 9.16, 12.434], [8.202, 1.289, 8.934], [4.003, 4.033, 10.39], [1.189, 4.68, 7.924], [5.832, 3.13, 6.266], [1.888, 0.17, 12.085], [2.469, 7.542, 7.305], [9.342, 5.638, 5.377], [1.944, 6.814, 11.11], [3.45, 0.485, 11.8], [9.357, 4.074, 5.824], [6.7, 7.83, 8.29], [0.802, 9.751, 7.304], [1.081, 6.647, 9.77], [0.252, 5.694, 8.786], [4.373, 0.968, 5.726], [9.897, 6.681, 7.785], [2.63, 5.498, 5.842], [8.108, 6.863, 10.309], [3.447, 0.871, 8.727], [5.999, 2.84, 11.715], [0.732, 9.826, 9.846], [5.772, 5.928, 9.846], [9.573, 6.239, 12.366], [7.42, 2.819, 6.546], [1.883, 1.278, 8.544], [4.197, 4.374, 12.949], [0.444, 3.66, 5.736], [4.423, 2.023, 8.162], [1.805, 4.212, 6.468], [0.62, 0.262, 8.544], [8.507, 1.857, 11.933], [3.784, 10.035, 7.866], [9.432, 7.019, 6.245], [6.34, 7.835, 6.712], [4.482, 9.97, 12.5], [9.8, 4.921, 9.844], [6.641, 7.313, 9.845], [1.922, 5.701, 12.296], [8.34, 2.939, 5.138], [7.462, 1.465, 7.479], [3.987, 6.847, 13.55], [3.805, 0.51, 10.234], [4.456, 3.312, 11.775], [8.964, 5.668, 11.036], [3.122, 5.547, 13.449], [3.541, 6.37, 6.89], [8.438, 3.956, 7.222], [7.996, 0.087, 10.003], [2.795, 9.296, 5.568], [7.542, 2.961, 11.219], [5.598, 9.187, 6.148], [9.786, 9.972, 11.964], [0.24, 7.899, 5.701], [0.793, 9.654, 11.438], [7.863, 4.502, 22.768], [1.369, 2.788, 20.44], [2.475, 7.876, 20.631], [3.682, 7.86, 18.904], [7.862, 11.503, 22.769], [4.024, 2.749, 23.266], [1.552, 8.977, 15.042], [1.359, 7.998, 24.361], [7.907, 2.751, 24.726], [10.391, 8.0, 22.967], [10.39, 4.499, 22.969], [5.122, 6.353, 19.376], [2.654, 6.248, 24.737], [1.359, 4.498, 24.361], [0.891, 10.397, 20.498], [1.399, 4.862, 18.786], [9.034, 2.733, 21.157], [7.906, 6.25, 24.724], [6.614, 4.497, 24.355], [3.575, 9.695, 21.02], [9.276, 6.249, 23.253], [2.456, 4.487, 20.525], [6.982, 4.162, 16.72], [7.813, 11.681, 20.582], [0.213, 2.748, 24.781], [9.031, 4.706, 18.992], [8.815, 11.272, 18.934], [5.467, 2.747, 24.786], [6.033, 11.17, 19.78], [4.115, 4.484, 19.264], [1.36, 11.497, 24.361], [0.212, 6.249, 24.783], [2.613, 8.002, 22.779], [6.717, 3.022, 20.2], [10.501, 6.165, 19.271], [6.623, 6.012, 20.7], [4.974, 2.57, 19.318], [10.389, 11.498, 22.97], [10.094, 6.572, 17.293], [3.869, 2.72, 21.162], [5.137, 11.498, 22.974], [6.613, 7.997, 24.354], [2.654, 2.751, 24.738], [5.466, 9.747, 24.786], [4.707, 9.784, 19.055], [9.277, 2.748, 23.254], [9.149, 6.302, 21.09], [2.612, 4.503, 22.778], [7.864, 8.002, 22.768], [7.693, 7.807, 20.688], [3.509, 11.595, 19.047], [2.654, 9.75, 24.735], [4.026, 9.748, 23.264], [8.72, 9.688, 21.026], [10.069, 9.639, 19.306], [5.466, 6.248, 24.786], [7.906, 9.75, 24.723], [8.39, 2.828, 16.647], [2.393, 11.642, 20.736], [8.015, 4.478, 20.643], [0.212, 9.747, 24.783], [5.138, 4.498, 22.974], [8.758, 7.951, 18.919], [6.614, 11.497, 24.356], [9.277, 9.748, 23.253], [9.126, 8.552, 15.814], [4.922, 10.12, 17.19], [6.025, 8.337, 19.827], [5.138, 7.997, 22.972], [4.024, 6.248, 23.265], [2.612, 11.504, 22.779], [3.839, 6.344, 21.1], [8.386, 7.378, 16.884], [1.332, 6.162, 20.941], [0.892, 8.062, 19.353], [2.425, 5.05, 14.79], [6.026, 4.103, 15.066], [6.843, 8.212, 17.113], [0.245, 6.595, 14.515], [0.705, 10.42, 15.704], [4.194, 8.211, 15.695], [6.159, 8.388, 13.79], [5.604, 2.788, 17.452], [7.977, 5.973, 15.786], [6.278, 5.658, 17.961], [10.508, 2.766, 18.013], [3.822, 2.951, 15.471], [1.786, 1.32, 15.712], [6.575, 5.921, 13.442], [0.287, 10.26, 17.476], [7.448, 10.967, 16.482], [9.794, 10.945, 14.84]]}, "run_times": ["melt and quench of 2 cells with the learned potential PET-MAD, 64 runs (164 atoms): 1,806 to 5,911 s each on 4 vCPUs (AMD EPYC, Intel Xeon).", "r²SCAN relaxation, 127 runs (164 atoms): 127 to 850 s each on 16 vCPUs (AMD EPYC, Intel Xeon).", "HSE06 single point, 4 runs (164 atoms): 457 to 719 s each on 16 vCPUs (AMD EPYC)."]}